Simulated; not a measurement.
{"formula": "Ti5TaO12", "space_group": "C2/m", "property": "magnetic ground state among collinear orders", "method": {"name": "r²SCAN+U (U = 1.4 eV on Ti)", "program": "dft", "known_error": "On oxides and halides with a U in our tests, it told rightly whether a magnet has a net moment or is an antiferromagnet in 158 of 184, missed measured ordered moments by 0.3 μB on average, and gave an order to 10 of 11 that really have none."}, "notes": ["The moments are spins alone, and a site's is that within a sphere whose radius is about 0.4 of its atom's shortest bond.", "A label such as Ti1 counts that element's sites, in the structure's order.", "The values with spin–orbit coupling rest on a further run, with no atom moved and the spins started along c. All the others leave it out.", "The ground state's two gaps alone don't show whether spin–orbit coupling has inverted the bands.", "A U can give moments to a compound with one d electron that really has none, as it does the metal SrVO₃, and VO₂, whose ions really pair."], "caution": "Some of these results are doubtful; see the notes after them.", "values": {"magnetic_order": "ferromagnetic", "kind_of_order_is_decided_in_this_method": false, "net_moment_μB_per_formula_unit": 1.0, "magnetisation_T": 0.06, "site_moments_μB": {"Ti1": 0.03, "Ti3": 0.34}, "with_spin_orbit": {"sizes_of_spin_moments_μB": {"Ti": {"from": 0.01, "to": 0.34}}, "net_spin_moment_μB_per_formula_unit": 1.0}, "without_it_on_the_same_k_points": {"sizes_of_spin_moments_μB": {"Ti": {"from": 0.01, "to": 0.34}}, "net_spin_moment_μB_per_formula_unit": 1.0}, "list_of_orders": [{"order": "spins opposed in none of the Ti3–Ti3 pairs at 2.81 Å, none at 4.66 Å and all at 5.61 Å", "energy_meV_per_magnetic_atom": -0.7}, {"order": "spins opposed in none of the Ti3–Ti3 pairs at 2.81 Å, all at 4.66 Å and none at 5.61 Å", "energy_meV_per_magnetic_atom": -0.6}, {"order": "parallel spins", "energy_meV_per_magnetic_atom": 0}, {"order": "spins opposed in none of the Ti3–Ti3 pairs at 2.81 Å, all at 4.66 Å and all at 5.61 Å", "energy_meV_per_magnetic_atom": 0.1}, {"order": "spins opposed in all of the Ti3–Ti3 pairs at 2.81 Å, all at 4.66 Å and all at 5.61 Å (0.2 μB on Ti)", "energy_meV_per_magnetic_atom": 109}]}, "structure": {"cell": {"a": 8.862, "b": 6.589, "c": 7.2, "beta": 113.13}, "sites": [["Ti", "2a", 0, 0, 0], ["Ti", "4i", 0.3377, 0, 0.328], ["Ti", "4i", 0.3433, 0, 0.8424], ["Ta", "2c", 0, 0, 0.5], ["O", "4g", 0, 0.2956, 0], ["O", "4i", 0.1024, 0, 0.2969], ["O", "4i", 0.2327, 0, 0.0382], ["O", "4i", 0.4357, 0, 0.6301], ["O", "8j", 0.1645, 0.1989, 0.6646]], "relaxed_in": "r²SCAN+U (U = 1.4 eV on Ti)", "starting_structure": "a guess, made by putting other elements into another crystal's structure, and relaxing or resizing it with learned potentials"}, "ground_state": {"method": "r²SCAN+U", "program": "dft", "energy_above_hull_meV_per_atom": 10}, "notes_on_the_results": {"notes": ["By their coarse meshes of k-points, the list's energies can be several meV off.", "The magnetic order is undecided, since the lowest states are too close to rank with confidence. One of them has opposed spins and no net moment, and the values are for another.", "No state is clearly lower than this one, of those found from 13 collinear starts. The list's distances and energies, per magnetic atom, are from rougher runs with fewer k-points, on the structure relaxed from parallel spins. With the full k-points, and relaxed only where that promised a gain, the best other state lies 0.5 meV per magnetic atom lower. That is so slight that parallel spins are shown by convention. The gap depends on the order: in r²SCAN+U and on the same k-points, another state, with opposed spins and no net moment, has a gap that is 0.12 eV wider. The list leaves out further states, from +53 up. The atoms that count as magnetic here are 2/5 of the Ti.", "The electrons with a U may settle in several states, and this is the lowest that a search found in this cell."]}}